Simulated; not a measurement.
{"formula": "Fe2Co3Zn", "space_group": "Cmmm", "property": "magnetocrystalline anisotropy and orbital moments", "method": {"name": "r²SCAN with spin–orbit coupling, in the projected form, by second variation, summed by tetrahedra", "program": "dft", "known_error": "On 20 ferromagnetic metals in our tests, given their measured structures and orders, it had the measured easy direction for 16 and the anisotropy constant within a factor of two for 10, but another order can reverse its sign. r²SCAN has no unique form for spins that can tilt. On 60 random magnets with small cells, in the DFT code but with smearing, older PAW data and coarser k-meshes, the spin–orbit part in its multicollinear form, which we trust less, differed from the projected form's by a median of 21%, and had the other sign for 6. In the projected form, second variation came within 10% of self-consistent runs for 56 of the 58 of those that had both."}, "notes": ["Spin–orbit coupling is added to the collinear state by second variation. In r²SCAN the spin moments within atomic spheres are Fe 3.03, Co1 1.81, Co2 1.78, Zn −0.07 μB. The magnetic atoms are taken to be those of Fe, Co1 and Co2.", "The anisotropy field is 2K/M, the magnetic hardness is √(K/μ₀M²), and the bound on the energy product is for a coercivity as large as that field.", "The anisotropy is for 0 K, and includes the dipolar energy. We haven't tested the orbital moments against measurements.", "An element's sites are numbered as they come in the structure.", "The remaining notes are on the crystal's structure and ground state.", "r²SCAN puts the magnetic metals Cr, Fe and Co too low in energy beside many of their compounds, so one that has been made can seem unstable, most of all where that element is among its competing phases.", "r²SCAN can give a metal moments that are too large, or that the real one lacks, and can choose the wrong order."], "structure": {"cell": {"a": 4.039, "b": 12.027, "c": 2.848}, "sites": [["Fe", "4i", 0, 0.3339, 0], ["Co", "2c", 0.5, 0, 0.5], ["Co", "4j", 0, 0.1707, 0.5], ["Zn", "2a", 0, 0, 0]], "relaxed_in": "r²SCAN", "starting_structure": "a calculated one from the Alexandria database"}, "values": {"anisotropy_constant_MJ_per_m3": 0.16, "anisotropy_energy_meV_per_magnetic_atom": 0.014, "easy_axis": "b", "hard_axis": "c", "direction_is_clear_of_the_k_point_error": true, "anisotropy_field_T": 0.23, "magnetic_hardness_parameter": 0.25, "bound_on_the_energy_product_kJ_per_m3": 287, "spin_magnetisation_T": 1.81, "orbital_moments_μB": {"spins along b": {"Fe": 0.05, "Co1": 0.089, "Co2": 0.073}, "spins along a": {"Fe": 0.049, "Co1": 0.073, "Co2": 0.065}}}, "ground_state": {"method": "r²SCAN", "program": "dft", "energy_above_hull_meV_per_atom": 54, "magnetic_order": "ferromagnetic"}, "notes_on_the_results": {"notes": ["The easiest direction is b. Spins along a cost 0.0142 meV per magnetic atom more, and along c, the hardest, 0.0656. The barrier between the first two is K = 0.164 MJ/m³, to within about 0.016 from the k-points and how they are summed.", "In meV per magnetic atom, the energy along a less that along b is made of +0.0183 from spin–orbit coupling in second variation with smearing, −0.0007 from removing the smearing and −0.0034 from the dipolar fields between the atoms (without a sample's shape). Half the change in each element's spin–orbit energy is Fe −0.0069, Co +0.0240, Zn +0.0014. That splits what two elements cause together equally between them, and would add up to the first part if second order were exact.", "Orbital moments are means over a site's atoms, projected on orthogonalised (Löwdin) atomic orbitals, in second variation, and positive where parallel to the atom's spin.", "The dipolar part is summed over the spin density of the run without spin–orbit coupling. It leaves out each atom's field on itself, taking an atom to be all the points that lie nearest to it. With touching spheres as the atoms, it would be −0.0035 meV per magnetic atom, in place of −0.0034.", "In its projected form, r²SCAN sees the spin density only along the direction that is being tested, so a tilt of the spins away from that direction has no exchange field.", "The finest k-mesh has 3,888 points. The directions' energies are summed on it by tetrahedra, which have no smearing but converge more slowly with the k-mesh. The density, the spin and orbital moments and the elements' shares have a Gaussian smearing of 0.1 eV. The PAW data and the cutoff, of 561 eV, are the defaults of the DFT code."]}, "run_times": {"this_property": ["r²SCAN single point (6 atoms, 486 k-points, spin-polarised): 34 s on 4 vCPUs (Intel Xeon).", "NumPy and SciPy, dipolar sum over the spin density: 6 s on 4 vCPUs (Intel Xeon).", "r²SCAN single point with force-theorem magnetic anisotropy, continued from the converged state (6 atoms, 486 k-points, 3,888-point k-mesh for the non-self-consistent bands, spin-polarised): 3.3 min on 4 vCPUs (Intel Xeon).", "Together these used 16 vCPU-minutes."]}}